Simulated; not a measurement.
{"series": "Guests making the same hops into vacancies of amorphous Ni₅₀Zr₅₀, in which only the guest changes", "guest": "Cu", "host": "amorphous Ni₅₀Zr₅₀", "what": "One Cu atom on a site of Ni or Zr, hopping into a vacancy of that site's element beside it. A real glass needn't diffuse by vacancies, which can close up, above all when it's warm.", "method": "Plane-wave PAW DFT in our DFT code, in neutral cells at the host's own lattice, with a Gaussian smearing of 0.1 eV and no vibrational terms. r²SCAN relaxed the atoms to about 0.025 eV/Å, and ran climbing-image elastic bands to 0.06, at the one k-point (¼, ¼, ¼) and without the program's default test that a top has only one unstable direction. Its energies are single points with a search for lower electronic states, on a shifted 2×2×2 mesh, with a smooth cutoff centred on 510 eV, and are extrapolated to no smearing. PBEsol and RPBE have the same structures, scaled to the host's volume in that functional, with no relaxation or search of their own, so a very low barrier can come out negative. They start from r²SCAN's state, or for a foreign guest from V to Ni afresh, with a moment on it.", "search": "The learned potential PET-MAD-S 1.6 tried 96 random vacancies, each with up to three of its nearest like atoms. 54 stayed open at both ends of a hop with a barrier, and each took its easiest such hop. r²SCAN ran 12 of them for the host's own atom, and these are among those that it confirmed. So they aren't a fair sample of all its sites, and probably favour that atom over a guest. A guest starts from that atom's band. The potential also relaxed three bowed paths for it, and r²SCAN ran the lowest that went another way, if that was about as low. Other neighbours' hops, and the vacancy's way back round the guest, weren't tried.", "definitions": "The substitution energy is that of exchanging a host atom for the guest, with both elements as reservoirs. It and the binding count from any lower state to which the host relaxed once its atom was put back (host_settled_by_eV). A vacancy's formation energy is against its own element too. The binding is positive where the guest makes the vacancy cheaper to form. The barrier is the path's top over its start. The activation over the host's own atom is the guest's barrier, less that atom's on the same hop and less the binding. An element's reference is its crystal, relaxed in each functional: face-centred cubic Cu; face-centred cubic Ni (μB an atom: 0.7 in r²SCAN, 0.6 in PBEsol, 0.7 in RPBE); hexagonal close-packed Zr. A rate is (kT/h) exp(−barrier/kT), with that prefactor assumed, for a guest that is already at the start. It ignores the hop back, and so is no rate of diffusion. Neighbours lie within 0.45 Å of the sum of the two covalent radii. Charges and volumes are Bader's, and are null where the program warned of unstable basins at or beside the guest, and for Be, whose charges proved erratic. Moments are Hirshfeld's, and in a host that is otherwise no magnet a small one on the cell alone may be an artefact. atoms_near lists those within 3.6 Å of the guest, by their x, y and z from it in Å. band is at the one k-point, and gives each image's distance of the guest from its start in Å, and its energy in eV. Of the other bands, an unfinished one was usually stopped as too high, so its top is no saddle, and one to no well ends under 0.05 eV below its top. band's_warnings are the program's own codes. estimated_change_at_a_relaxed_volume_eV comes from the pressures and the bulk modulus, and isn't included in any value.", "lab_check": "This missed its check. In 14 cases in glasses of metals alone, changes between guests in the main method's mean activation over the host's own atom were set against those in measured activation energies of diffusion (Hahn et al., 1987; Dörner and Mehrer, 1991; Sharma et al., 1994; Faupel et al., 2003). They were off by a mean of 0.28 eV, or 99% of their measured size, and 3 of the 6 over 0.3 eV had the right sign. No barrier, binding, substitution energy or vacancy's energy was checked by itself.", "known_errors": "Sites differ, and one guest's barriers in one host scatter by a median 60% of their mean. A missed path leaves a barrier too high. Twice as many bowed paths from another seed moved 48 barriers by a mean of 0.000 eV (0.0% of their mean size). Going from the one k-point to the mesh moved 1309 barriers of voids and vacancies by a mean of 0.05 eV (5% of their mean size), and a 3×3×3 mesh then moved 16 voids' barriers by a mean of 0.02 eV (1% of their mean size). VASP's r²SCAN, on the same structures, differed from 23 barriers by a mean of 0.005 eV (0.5% of their mean size). The test of a top's order left 13 voids' barriers unchanged, 12 of them in metallic glasses. Three more, in trial cells of nitrides, gave no comparison, as the repeat found a lower start. No larger cell was tried.", "the_host": {"cells": "3 periodic cells with no surface, chosen from four or five for a low energy and no strong Bragg peak, though so small a cell can be partly ordered or demixed. Learned potentials quenched them from the melt (NEP89, under 1 GPa, at about 1, 20 and 30 K/ps). The learned PET-MAD-S 1.6 annealed each briefly and kept whichever of 380 or more local disturbances, swaps of unlike atoms among them, lowered it, and r²SCAN relaxed it to about zero stress. Such a glass can still settle further, and a deposited film can be more porous, less pure or crystalline.", "atoms_in_a_cell": {"Ni": 50, "Zr": 50}, "in_r²SCAN_without_spin": {"density_g_cm3": 7.52, "one_cell's_rough_bulk_modulus_GPa": 140, "states_at_the_Fermi_level_per_eV_and_atom": 0.84, "mean_Bader_charges_e": {"Ni": -1.28, "Zr": 1.28}}}, "over_the_hops": {"on_Ni_sites": {"substitution_energy_eV": {"count": 2, "mean": {"r²SCAN": 0.67, "PBEsol": 0.7, "RPBE": 0.69}, "r²SCAN's_range": [0.62, 0.71], "r²SCAN's_standard_error": 0.05, "methods'_agreement_beyond_0.05_eV": {"on_each_member's_sign": {"agree": 2, "disagree": 0}, "on_each_pair's_order": {"agree": 1, "disagree": 0}}}, "binding_to_the_vacancy_eV": {"count": 1, "mean": {"r²SCAN": -0.01, "PBEsol": -0.02, "RPBE": -0.02}, "methods'_agreement_beyond_0.05_eV": {"on_each_member's_sign": {"agree": 0, "disagree": 0, "too_close_to_tell": 1}}}, "barrier_eV": {"count": 1, "mean": {"r²SCAN": 0.55, "PBEsol": 0.55, "RPBE": 0.53}, "methods'_agreement_beyond_0.05_eV": {"on_each_member's_sign": {"agree": 1, "disagree": 0}}}, "activation_over_the_host's_own_atom_eV": {"count": 1, "mean": {"r²SCAN": -0.03, "PBEsol": -0.02, "RPBE": -0.03}, "methods'_agreement_beyond_0.05_eV": {"on_each_member's_sign": {"agree": 0, "disagree": 0, "too_close_to_tell": 1}}}}, "on_Zr_sites": {"substitution_energy_eV": {"count": 2, "mean": {"r²SCAN": 0.42, "PBEsol": 0.42, "RPBE": 0.36}, "r²SCAN's_range": [0.19, 0.65], "r²SCAN's_standard_error": 0.23, "methods'_agreement_beyond_0.05_eV": {"on_each_member's_sign": {"agree": 2, "disagree": 0}, "on_each_pair's_order": {"agree": 1, "disagree": 0}}}, "binding_to_the_vacancy_eV": null, "barrier_eV": null, "activation_over_the_host's_own_atom_eV": null}}, "hops": [{"hop": 1, "cell": 1, "between_sites_of": "Ni", "no_barrier": "The guest hardly rests at its start, as its path rises by under 0.05 eV, on the band or in the single points.", "no_binding": "The pair falls from its start with hardly any barrier, so that is no resting place.", "substitution_energy_eV": {"r²SCAN": 0.62, "PBEsol": 0.66, "RPBE": 0.66}, "barrier_of_the_host's_own_atom_eV": {"r²SCAN": 0.18, "PBEsol": 0.24, "RPBE": 0.22}, "vacancy's_formation_energy_with_no_guest_eV": {"r²SCAN": 1.71, "PBEsol": 1.78, "RPBE": 1.68}, "in_r²SCAN": {"with_no_vacancy": {"distance_from_the_site_Å": 0.1, "neighbours": {"Ni": {"count": 2, "shortest_Å": 2.45, "mean_Å": 2.5}, "Zr": {"count": 8, "shortest_Å": 2.62, "mean_Å": 2.92}}, "charge_e": -1.19, "volume_Å³": 18.8, "moment_μB": 0.0}, "at_the_start": {"neighbours": {"Ni": {"count": 1, "shortest_Å": 2.62, "mean_Å": 2.62}, "Zr": {"count": 7, "shortest_Å": 2.66, "mean_Å": 2.8}}, "charge_e": -1.45, "volume_Å³": 22.0, "moment_μB": 0.0, "atoms_near": "Ni -1.47 -1.79 1.21; Zr -1.77 -1.42 -1.39; Zr -1.12 0.44 2.39; Zr 2.54 -0.23 0.94; Zr 0.99 -2.54 -0.43; Zr 0.97 2.59 0.41; Zr -0.67 1.55 -2.31; Zr 2.11 -0.06 -2.31; Zr 0.67 -2.23 2.66"}}}, {"hop": 2, "cell": 1, "between_sites_of": "Zr", "no_barrier": "Beside this guest, a host atom (Zr) moved into the vacancy, so the guest doesn't make this hop.", "no_binding": "The vacancy didn't stay open beside this guest.", "substitution_energy_eV": {"r²SCAN": 0.65, "PBEsol": 0.63, "RPBE": 0.57}, "barrier_of_the_host's_own_atom_eV": {"r²SCAN": 0.15, "PBEsol": 0.15, "RPBE": 0.18}, "vacancy's_formation_energy_with_no_guest_eV": {"r²SCAN": 2.95, "PBEsol": 3.17, "RPBE": 2.8}, "in_r²SCAN": {"with_no_vacancy": {"distance_from_the_site_Å": 0.2, "neighbours": {"Ni": {"count": 4, "shortest_Å": 2.48, "mean_Å": 2.54}, "Zr": {"count": 8, "shortest_Å": 2.98, "mean_Å": 3.14}}, "charge_e": -0.44, "volume_Å³": 16.3, "moment_μB": 0.0}, "at_the_start": {"neighbours": {"Ni": {"count": 5, "shortest_Å": 2.36, "mean_Å": 2.54}, "Zr": {"count": 6, "shortest_Å": 2.88, "mean_Å": 3.0}}, "charge_e": -0.53, "volume_Å³": 16.4, "moment_μB": 0.0, "atoms_near": "Ni -2.34 0.24 -0.19; Ni 2.09 0.53 1.11; Ni -1.38 -2.09 -0.75; Ni 1.07 2.34 -0.50; Ni 0.77 -1.81 -1.84; Zr 1.84 -2.08 0.78; Zr -0.96 -0.11 -2.75; Zr 2.47 0.27 -1.54; Zr 0.37 0.15 3.03; Zr -1.54 2.66 -0.13; Zr -1.95 -1.82 1.69"}}}, {"hop": 3, "cell": 2, "between_sites_of": "Zr", "no_barrier": "This start is only metastable, as a much lower minimum lies close to it.", "no_binding": "This start is only metastable, as a much lower minimum lies close to it.", "substitution_energy_eV": {"r²SCAN": 0.19, "PBEsol": 0.21, "RPBE": 0.16}, "barrier_of_the_host's_own_atom_eV": {"r²SCAN": 0.14, "PBEsol": 0.2, "RPBE": 0.16}, "vacancy's_formation_energy_with_no_guest_eV": {"r²SCAN": 1.67, "PBEsol": 1.68, "RPBE": 1.5}, "in_r²SCAN": {"with_no_vacancy": {"distance_from_the_site_Å": 0.2, "neighbours": {"Ni": {"count": 6, "shortest_Å": 2.56, "mean_Å": 2.68}, "Zr": {"count": 6, "shortest_Å": 2.74, "mean_Å": 2.93}}, "charge_e": -0.57, "volume_Å³": 15.4, "moment_μB": 0.0}, "at_the_start": {"neighbours": {"Ni": {"count": 6, "shortest_Å": 2.41, "mean_Å": 2.7}, "Zr": {"count": 5, "shortest_Å": 2.66, "mean_Å": 2.85}}, "charge_e": -0.57, "volume_Å³": 15.8, "moment_μB": 0.0, "atoms_near": "Ni 0.94 -1.76 1.34; Ni 0.49 1.89 -1.76; Zr 0.88 2.32 0.95; Ni 2.43 0.53 -0.98; Ni -1.30 -2.31 -0.62; Zr -2.60 -0.60 0.79; Ni 2.24 0.37 1.62; Zr -1.44 -0.04 -2.40; Zr 1.15 -2.15 -1.54; Ni -1.55 1.47 2.05; Zr -2.01 2.39 -0.32; Ni 1.14 -0.12 -3.25"}}}, {"hop": 4, "cell": 3, "between_sites_of": "Ni", "barrier_eV": {"r²SCAN": 0.55, "PBEsol": 0.55, "RPBE": 0.53}, "end_over_start_eV": {"r²SCAN": 0.17, "PBEsol": 0.2, "RPBE": 0.17}, "substitution_energy_eV": {"r²SCAN": 0.71, "PBEsol": 0.75, "RPBE": 0.73}, "binding_to_the_vacancy_eV": {"r²SCAN": -0.01, "PBEsol": -0.02, "RPBE": -0.02}, "activation_over_the_host's_own_atom_eV": {"r²SCAN": -0.03, "PBEsol": -0.02, "RPBE": -0.03}, "barrier_of_the_host's_own_atom_eV": {"r²SCAN": 0.6, "PBEsol": 0.59, "RPBE": 0.57}, "vacancy's_formation_energy_with_no_guest_eV": {"r²SCAN": 1.24, "PBEsol": 1.26, "RPBE": 1.25}, "log10_of_the_hop's_rate_per_s": {"100 °C": {"r²SCAN": 5.4, "PBEsol": 5.4, "RPBE": 5.8, "spread": 0.4}, "400 °C": {"r²SCAN": 9.0, "PBEsol": 9.0, "RPBE": 9.2, "spread": 0.2}}, "in_r²SCAN": {"with_no_vacancy": {"distance_from_the_site_Å": 0.1, "neighbours": {"Ni": {"count": 2, "shortest_Å": 2.7, "mean_Å": 2.81}, "Zr": {"count": 8, "shortest_Å": 2.6, "mean_Å": 2.8}}, "charge_e": -1.45, "volume_Å³": 19.5, "moment_μB": 0.0}, "at_the_start": {"neighbours": {"Ni": {"count": 1, "shortest_Å": 2.7, "mean_Å": 2.7}, "Zr": {"count": 8, "shortest_Å": 2.59, "mean_Å": 2.77}}, "charge_e": -1.65, "volume_Å³": 20.7, "moment_μB": 0.0, "atoms_near": "Zr 2.03 1.16 -1.12; Zr -1.67 1.23 1.62; Zr 0.74 -2.43 -0.81; Ni 0.58 2.39 1.10; Zr 1.81 0.32 2.02; Zr -2.47 -1.00 -0.62; Zr -0.91 2.24 -1.51; Zr -0.82 -1.99 1.92; Zr 0.05 -0.33 -3.07"}, "at_the_top": {"neighbours": {"Zr": {"count": 8, "shortest_Å": 2.57, "mean_Å": 2.88}}, "charge_e": -1.54, "volume_Å³": 22.1, "moment_μB": 0.0, "atoms_near": "Zr 0.67 2.29 0.94; Zr -0.87 -1.08 -2.20; Zr 0.40 -0.90 2.46; Zr -2.44 -0.91 0.65; Zr 2.37 -0.24 -1.38; Zr 0.33 2.10 -2.17; Zr -0.49 -3.21 0.33; Ni 2.71 0.55 1.80; Zr -2.72 2.18 0.18"}, "moving_most_across_the_top": "the guest", "at_the_end": {"neighbours": {"Ni": {"count": 2, "shortest_Å": 2.87, "mean_Å": 2.91}, "Zr": {"count": 7, "shortest_Å": 2.66, "mean_Å": 2.78}}, "charge_e": -1.38, "volume_Å³": 20.3, "moment_μB": 0.0}, "jump_Å": 3.28, "neighbours_left_behind": 6, "other_atoms_that_moved_over_1_Å": [], "band": [[0.0, 0.0], [0.1, 0.04], [0.5, 0.2], [0.9, 0.31], [1.4, 0.41], [1.9, 0.5], [2.3, 0.59], [2.7, 0.5], [3.1, 0.31], [3.3, 0.25]], "moved_with_spin": false, "rise_in_the_cell's_pressure_from_start_to_top_GPa": 0.1, "estimated_change_at_a_relaxed_volume_eV": {"barrier": 0.0}}}], "run_times": ["r²SCAN relaxations and elastic bands in our DFT code, for a hop into a vacancy, 7 runs (99 atoms): 33 to 59 s each on one H200.", "searches for lower electronic states, and single points in r²SCAN, PBEsol and RPBE, in our DFT code, 15 runs (99 to 100 atoms): 38 to 157 s each on one H200.", "a search for paths on the learned potential PET-MAD-S 1.6, 4 runs (99 atoms): 287 to 648 s each on 4 vCPUs (Intel Xeon).", "r²SCAN relaxations in our DFT code, of a guest on the host's site, 4 runs (100 atoms): 11 to 16 s each on one H200.", "r²SCAN relaxations and elastic bands in our DFT code, for a hop into a vacancy (99 atoms): 28 s on one H100.", "r²SCAN relaxation of an element's crystal in our DFT code, 3 runs (1 to 2 atoms): 7 to 12 s each on 8 vCPUs (AMD EPYC).", "PBEsol relaxation of an element's crystal in our DFT code, 3 runs (1 to 2 atoms): 7 to 8 s each on 8 vCPUs (AMD EPYC).", "RPBE relaxation of an element's crystal in our DFT code, 3 runs (1 to 2 atoms): 8 to 9 s each on 8 vCPUs (AMD EPYC)."]}